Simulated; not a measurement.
{"formula": "NaTaCl6", "space_group": "P2_1/c", "property": "band gap", "method": {"name": "HSE06, without phonons or spin–orbit coupling, but for the values that name the coupling", "program": "dft", "known_error": "We have no test on such crystals, and in our tests on other compounds of early transition metals HSE06 was usually wider than the measured gap, mostly an edge of absorption, by 0.4 to 1.0 eV."}, "notes": ["The change that spin–orbit coupling makes to the gap is from HSE06 made self-consistent with it.", "Coordinates of k are in the reciprocal axes of the conventional cell."], "structure": {"cell": {"a": 6.334, "b": 6.8, "c": 18.701, "beta": 91.24}, "sites": [["Na", "4e", 0.2056, 0.1883, 0.2531], ["Ta", "4e", 0.2584, 0.7147, 0.6139], ["Cl", "4e", 0.0484, 0.0349, 0.846], ["Cl", "4e", 0.0819, 0.0083, 0.6542], ["Cl", "4e", 0.1086, 0.7473, 0.0032], ["Cl", "4e", 0.382, 0.6833, 0.7395], ["Cl", "4e", 0.4142, 0.0834, 0.0896], ["Cl", "4e", 0.4428, 0.106, 0.4097]], "relaxed_in": "r²SCAN+rVV10", "starting_structure": "a measured one from the Crystallography Open Database"}, "values": {"band_gap_eV": 4.08, "gap_type": "direct", "valence_top_at": "Γ", "conduction_bottom_at": "Γ", "least_direct_gap_eV": 4.08, "band_gap_with_spin_orbit_eV": 4.0, "gap_type_with_spin_orbit": "indirect, but nearly direct", "least_direct_gap_with_spin_orbit_eV": 4.02}, "ground_state": {"method": "r²SCAN+rVV10", "program": "dft", "energy_above_hull_meV_per_atom": 0, "band_gap_eV": 3.19, "band_gap_with_spin_orbit_eV": 3.11, "magnetic_order": "none"}, "notes_on_the_results": {"notes": ["The conduction bands are as low at the zone-boundary point k = (0.5, 0, 0), to within 0.01 eV."]}, "run_times": {"this_property": ["HSE06 single point with band energies, 2 runs (32 atoms, 9 k-points): 32 s (bands at 1 k-point) and 34 s (bands at 7 k-points) on 32 vCPUs (AMD EPYC).", "HSE06+SOC single point with band energies (32 atoms, 9 k-points, bands at 1 k-point): 9.9 min on 8 vCPUs (AMD EPYC).", "Together these used 1.9 vCPU-hours."]}}